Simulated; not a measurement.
{"formula": "Tl3CeBr6", "space_group": "P2_1/c", "property": "relaxed structure and formation energy", "method": {"name": "r²SCAN+U (U = 1 eV on Ce)", "program": "dft", "known_error": "On oxides and halides of Ce and uranium in our tests, it missed measured formation enthalpies by 0.04 eV per atom on average."}, "notes": ["A learned potential took the relaxation's first steps, and DFT finished it. No distortion of lower symmetry was looked for, except any that an order of spins or orbitals brings, so the crystal may be unstable against one.", "The values with spin–orbit coupling rest on a further run, with no atom moved and the spins started along c. All the others leave it out.", "The hull is built from a list of measured and predicted phases of these elements, in the same method. Most of those were relaxed by a learned potential and then loosely by DFT, which in a few left the potential's cell as it was.", "The energies of the metals with a U, and of O₂, F₂ and Cl₂, each have a shift that is fitted to measured formation enthalpies.", "A label such as Tl1 counts that element's sites, in the structure's order.", "The formation energy is relative to hcp Tl, Ce's fitted energy and solid Br₂.", "Our list of phases has no other structure of this formula, so none was compared.", "The electrons with a U may settle in several states, and this is the lowest that a search found in this cell. The moment on Ce is the spin alone, without the orbital moment, which opposes the spin and is usually larger.", "The formation energy isn't corrected for spin–orbit coupling.", "In our tests on UO₂, CeO₂ and CeF₃, the gap in r²SCAN+U was about 1 to 3 eV too narrow (against the measured gaps in Chen and Kaltsoyannis, J. Phys. Chem. C 126, 11426, 2022; Lukens et al., Chemical Science, 2023; and Itoh et al., Journal of Luminescence, 2009).", "r²SCAN+U can choose the wrong magnetic order, or give one to a crystal that really has none."], "caution": "Some of these results are doubtful; see the notes after them.", "values": {"formation_energy_eV_per_atom": -1.49, "energy_above_hull_meV_per_atom": 27, "band_gap_eV": 2.13, "gap_is_direct": true, "least_direct_gap_eV": 2.13, "density_g_per_cm3": 5.44, "volume_Å3_per_atom": 37.64, "magnetic_order": "ferromagnetic", "kind_of_order_is_decided_in_this_method": false, "net_moment_μB_per_formula_unit": 1.0, "band_gap_with_spin_orbit_eV": 2.04, "dimensions_of_bonding": 3, "is_polar": false, "nearest_neighbours_Å": {"Ce–Br": 2.92, "Tl–Br": 3.27}, "neighbours": {"Tl1": "6 Br (2 at 3.27, 2 at 3.30 and 2 at 3.33 Å) [TlBr₆ octahedron, angles 79 to 101°]", "Tl2": "7 Br at 3.27 to 3.75 Å [1 more Br at 4.44 Å]", "Ce": "6 Br (4 at 2.92 and 2 at 2.93 Å) [CeBr₆ octahedron]", "Br1": "1 Ce at 2.92 Å and 4 Tl at 3.27 to 3.75 Å", "Br2": "1 Ce at 2.93 Å and 3 Tl (1 at 3.33, 1 at 3.43 and 1 at 3.48 Å)", "Br3": "1 Ce at 2.92 Å and 3 Tl (1 at 3.27, 1 at 3.30 and 1 at 3.36 Å)"}, "lowest_mixture_of_other_formulas": [{"formula": "Tl2CeBr5", "space_group": "Pnma", "share_of_atoms": 0.8, "formation_energy_eV_per_atom": -1.652, "structure_is_from": "Alexandria"}, {"formula": "TlBr", "space_group": "Cmcm", "share_of_atoms": 0.2, "formation_energy_eV_per_atom": -0.975, "structure_is_from": "the Materials Project"}], "energy_above_that_mixture_meV_per_atom": 27}, "structure": {"cell": {"a": 7.733, "b": 8.691, "c": 13.078, "beta": 121.07}, "sites": [["Tl", "2a", 0, 0, 0], ["Tl", "4e", 0.1964, 0.0901, 0.7348], ["Ce", "2d", 0.5, 0, 0.5], ["Br", "4e", 0.1354, 0.1651, 0.4499], ["Br", "4e", 0.2629, 0.7161, 0.4177], ["Br", "4e", 0.4147, 0.0664, 0.2594]], "relaxed_in": "r²SCAN+U (U = 1 eV on Ce)", "before_relaxation": {"source": "a calculated one from the Open Quantum Materials Database", "space_group": "P2_1/c", "cell": {"a": 7.867, "b": 8.658, "c": 13.46, "beta": 122.13}, "sites": [["Tl", "2a", 0, 0, 0], ["Tl", "4e", 0.2007, 0.0782, 0.729], ["Ce", "2d", 0.5, 0, 0.5], ["Br", "4e", 0.141, 0.171, 0.4524], ["Br", "4e", 0.2505, 0.7182, 0.4145], ["Br", "4e", 0.406, 0.0681, 0.2616]]}}, "notes_on_the_results": {"notes": ["Through its 6 Br, Tl1 shares faces with 2 Tl, edges with 2 Tl, and corners with 4 Tl (Tl–Br–Tl 110 to 122°) and 6 Ce. Through its 7 Br, Tl2 shares a face with 1 Tl, edges with 4 Tl and 3 Ce, and corners with 6 Tl and 1 Ce. Through its 6 Br, Ce shares edges with 6 Tl, and corners with 8 Tl.", "The magnetic order is undecided, since the lowest states are too close to rank with confidence. The spins lie 7.7 Å or more apart and hardly couple, so they would be paramagnetic at all but the lowest temperatures.", "Occupations of the f shells' natural orbitals, out of 1 for each spin, with U = 1 eV on Ce: Ce, majority 1.00, 0.04, 0.03 × 2, 0.01 × 3 and minority 0.02 × 3, 0.01 × 3, 0.00.", "The band gap is direct, at the zone-boundary point k = (0.5, 0.5, −0.5). Both edges of the gap belong to the majority spin. The valence bands are as high at Γ, to within 0.01 eV. Here k is in the reciprocal axes of the conventional cell."]}, "run_times": {"relaxation_and_ground_state": ["The learned potential PET-MAD, first guess at the structure, which DFT may not use (20 atoms): 15 s on 4 vCPUs (AMD EPYC).", "r²SCAN+U single point, 6 runs (20 atoms): from 54 s (8 k-points, spin-polarised, light settings) to 14 min (12 k-points, spin-polarised) on 4 vCPUs (Intel Xeon), summing to 21 min.", "r²SCAN+U single point, 8 runs (spin-polarised, light settings): from 25 s (20 atoms, 12 k-points) to 44 s (40 atoms, 9 k-points) on 16 vCPUs (Intel Xeon), summing to 4.6 min.", "r²SCAN+U search for the lowest filling of the orbitals, 2 runs (20 atoms, 4 k-points, spin-polarised, light settings): 68 s to 7.3 min each on 4 vCPUs (Intel Xeon).", "r²SCAN+U relaxation, 3 runs (20 atoms, spin-polarised): from 2.4 min (60 k-points, 2 steps) to 4.0 min (12 k-points, 7 steps) on 16 vCPUs, summing to 10 min.", "r²SCAN+U single point with band energies, 3 runs (20 atoms, spin-polarised): from 72 s (12 k-points, bands at 16 k-points) to 3.5 min (60 k-points, bands at 28 k-points) on 16 vCPUs (Intel Xeon), summing to 7.5 min.", "r²SCAN+U+SOC single point with band energies (20 atoms, 12 k-points, bands at 16 k-points): 4.9 min on 16 vCPUs (Intel Xeon).", "Together these used 9.3 vCPU-hours."]}}